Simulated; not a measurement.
{"reaction": "SnCl2(OiPr)2 → SnCl(OiPr)2 + Cl", "what": "Loss of Cl from dichlorodiisopropoxotin as a radical, in the gas", "ligands": {"OiPr": "isopropoxo"}, "about": "Each species is calculated as one uncharged molecule in vacuum, in its lowest form found, whatever its form in a real solid, liquid or vapour. Molecules are chosen to fill series, and some have never been made.", "series": ["Loss of Cl from MCl2(OiPr)2 as a radical, in the gas", "Loss of Cl from SnCl2Z2 as a radical, in the gas", "Loss of Cl from SnClₙ(OiPr)₄₋ₙ as a radical, in the gas"], "method": {"program": "The DFT code, in Gaussian basis sets, with all electrons and scalar relativity (X2C).", "structures": "Shapes, conformers and spins were searched with the learned potential OrbMol-v2. The lowest few of each spin were then relaxed in PBE0-D3(BJ), which also gave the harmonic vibrations. That used x2c-TZVPPall on C and H, and the energies' basis on other atoms.", "energies": "Single points on those structures, each with a search for lower electronic states, in x2c-TZVPPall (quadruple zeta from K on) with added diffuse functions, and with no counterpoise correction. Open shells are unrestricted, and so is a singlet where that lowers it. Each species has the spin that is lowest in ωB97M-V, which is the main method. ωB97M(2) is a double hybrid.", "CCSD(T)": "On restricted Hartree–Fock orbitals, in x2c-TZVPPall, plus MP2's change on going to x2c-QZVPPall with added diffuse functions. Hf to Hg instead have cc-pwCVTZ-PP and cc-pwCVQZ-PP, with core potentials. The valence is correlated, with any shells just under it, and the rest is frozen. It isn't extrapolated to a complete basis.", "thermal_terms": "An ideal gas at 1 bar, of rigid rotors with PBE0-D3(BJ)'s unscaled harmonic vibrations. The entropy of modes under about 100 cm⁻¹ is damped by Grimme's formula. Only one conformer counts, so entropies and free energies of floppy molecules are rough. All the methods share these terms, and the spin–orbit shift.", "charges_and_bond_orders": "Intrinsic charges and spin populations come from the DFT code's own form of intrinsic atomic orbitals, and bond orders are Wiberg–Mayer indices in similar orbitals.", "spin_orbit_coupling": "Its shift is that of self-consistent two-component PBE0, in a triple-zeta basis with spin–orbit core potentials on heavy atoms. A light degenerate radical has its first-order lowering instead, and a free F, Cl or Br atom has its hydride's shift plus that lowering (an atom's from the DFT code's built-in PBE atom)."}, "check_against_measurements": "On 36 measured main-group bond enthalpies (nearly all to H, halogens or alkyls, and none of them to Ga or In), ωB97M-V is off by a mean of 10 kJ/mol (3.1%), and passes the marks that were set beforehand. Its changes between like molecules are 18% off, and 40 of the 40 clear ones have the right sign. The other methods' mean errors are PBE0-D3(BJ) 4.7% on 39, r²SCAN-D4 5.4% on 39, ωB97M(2) 3.3%, CCSD(T) 3.3% on 38. Cases that the two ωB97M functionals were probably fitted to don't count for those.", "check_of_the_search": "Of 139 random reactions that were searched again, with 2.5 times the effort and other random starts, 0 of 263 species and 2 of 32 saddles came out over 4 kJ/mol lower. The largest fall in a barrier was 41 kJ/mol (13%). The reaction enthalpies moved by a mean of 0.1 kJ/mol (0.04%). That leaves out 1 whose repeat hadn't ended.", "products_less_reactants": {"enthalpy_at_298_K_kJ_per_mol": {"ωB97M-V": 365.1, "PBE0-D3(BJ)": 355.8, "r²SCAN-D4": 351.5, "ωB97M(2)": 365.3, "CCSD(T)": 361.4}, "agreement": "The 5 values agree on its sign. They span 14 kJ/mol, or 4% of ωB97M-V's.", "its_parts_kJ_per_mol": {"ωB97M-V electronic energy": 372.4, "spin–orbit shift": -3.8, "PBE0-D3(BJ) zero-point energy": -6.1, "heating to 298 K": 2.6}, "PBE0-D3(BJ)_entropy_at_298_K_J_per_mol_K": 156, "ωB97M-V_Gibbs_energy_at_1_bar_kJ_per_mol": {"298 K": 319, "500 K": 287, "700 K": 255}, "D3(BJ)_dispersion's_part_of_PBE0's_value_kJ_per_mol": 9.9}, "the_broken_bond_in_PBE0-D3(BJ)": {"ligand": "Cl", "distances_Å": {"Sn–Cl": 2.315}, "bond_order": 0.8, "relaxed_force_constant_N_per_m": 224, "ligand's_intrinsic_charge_e": -0.38, "ligand's_Bader_charge_e": -0.56, "electronic_energy_to_part_the_unrelaxed_fragments_kJ_per_mol": 372, "their_relaxation_afterwards_kJ_per_mol": {"the rest": -11, "the ligand": 0}}, "ceilings_on_the_rate": {"method": "A rough ceiling, as no path was searched: the equilibrium constant, times the rate at which the two products would rejoin if every collision of hard spheres 5 Å across did so, and at most kT/h. A barrier to rejoining, a change of spin or the need to line up makes the real rate lower, perhaps by powers of ten. It's the forward rate alone, in the high-pressure limit, so a small molecule at a reactor's pressure can be far slower, and a surface far faster. The rates aren't checked against measurements, and an error of 10 kJ/mol changes one 8-fold at 300 °C. The methods share their entropies, whose error can be tenfold too, and isn't in the spread.", "200 °C": {"log10_of_the_rate_per_s": {"ωB97M-V": -22.3, "PBE0-D3(BJ)": -21.3, "r²SCAN-D4": -20.8, "ωB97M(2)": -22.3, "CCSD(T)": -21.9}, "spread_across_methods_in_powers_of_ten": 1.5, "in_ωB97M-V": {"set_by": "the products' parting", "ΔH_kJ_per_mol": 365, "log10_of_the_prefactor_of_exp(−ΔH/RT)_per_s": 18.0}}, "300 °C": {"log10_of_the_rate_per_s": {"ωB97M-V": -15.3, "PBE0-D3(BJ)": -14.4, "r²SCAN-D4": -14.0, "ωB97M(2)": -15.3, "CCSD(T)": -15.0}, "spread_across_methods_in_powers_of_ten": 1.3, "in_ωB97M-V": {"set_by": "the products' parting", "ΔH_kJ_per_mol": 365, "log10_of_the_prefactor_of_exp(−ΔH/RT)_per_s": 18.0}}, "400 °C": {"log10_of_the_rate_per_s": {"ωB97M-V": -10.4, "PBE0-D3(BJ)": -9.6, "r²SCAN-D4": -9.3, "ωB97M(2)": -10.4, "CCSD(T)": -10.1}, "spread_across_methods_in_powers_of_ten": 1.1, "in_ωB97M-V": {"set_by": "the products' parting", "ΔH_kJ_per_mol": 365, "log10_of_the_prefactor_of_exp(−ΔH/RT)_per_s": 18.0}}}, "species": [{"species": "SnCl2(OiPr)2", "name": "dichlorodiisopropoxotin", "formula": "C6H14Cl2O2Sn", "spin": "singlet", "starts_relaxed": {"by the learned potential": 32, "by DFT, until clearly higher": 3}, "in_PBE0-D3(BJ)": {"bonds_to_the_centre": [{"ligand": "Cl", "count": 2, "distances_Å": {"Sn–Cl": 2.315}, "bond_order": 0.8, "relaxed_force_constant_N_per_m": 224, "ligand's_intrinsic_charge_e": -0.38}, {"ligand": "OiPr", "count": 2, "distances_Å": {"Sn–O": 1.93}, "bond_order": 0.78, "relaxed_force_constant_N_per_m": 353, "ligand's_intrinsic_charge_e": -0.41}], "angles_degrees": {"Cl–Sn–Cl": [108], "Cl–Sn–O": [109, 113], "O–Sn–O": [106]}, "centre's_charge_e": {"intrinsic": 1.56, "Bader": 2.27}, "dipole_moment_D": 0.18, "highest_filled_level_eV": -8.29, "orbital_gap_eV": 6.17, "zero_point_energy_kJ_per_mol": 521.3, "entropy_at_298_K_J_per_mol_K": 536, "strongest_harmonic_infrared_bands_[cm⁻¹,km/mol]": [[381, 68], [989, 233], [1140, 252], [3111, 67], [3136, 68]], "atoms_Å": "Sn 0.000 0.000 0.000; Cl -0.357 1.977 1.149; Cl -1.680 -1.483 0.581; C -0.411 1.486 -3.925; C -0.762 1.426 -2.454; C -2.238 1.178 -2.226; O 0.034 0.380 -1.892; H -0.685 0.550 -4.415; H -0.948 2.303 -4.410; H 0.659 1.645 -4.057; H -0.483 2.378 -1.983; H -2.485 1.177 -1.160; H -2.531 0.215 -2.648; H -2.837 1.962 -2.693; C 1.531 -1.000 2.829; C 1.860 -1.690 1.522; C 3.290 -2.183 1.478; O 1.707 -0.801 0.412; H 2.161 -0.118 2.962; H 0.484 -0.684 2.864; H 1.692 -1.675 3.671; H 1.185 -2.544 1.390; H 3.501 -2.656 0.519; H 3.464 -2.910 2.273; H 3.980 -1.348 1.611"}}, {"species": "SnCl(OiPr)2", "name": "chlorodiisopropoxotin", "formula": "C6H14ClO2Sn", "spin": "doublet", "⟨S²⟩_in_ωB97M-V": 0.757, "starts_relaxed": {"by the learned potential": 32, "by DFT, until clearly higher": 3}, "in_PBE0-D3(BJ)": {"bonds_to_the_centre": [{"ligand": "Cl", "count": 1, "distances_Å": {"Sn–Cl": 2.358}, "bond_order": 0.84, "relaxed_force_constant_N_per_m": 183, "ligand's_intrinsic_charge_e": -0.38}, {"ligand": "OiPr", "count": 1, "distances_Å": {"Sn–O": 1.964}, "bond_order": 0.81, "relaxed_force_constant_N_per_m": 286, "ligand's_intrinsic_charge_e": -0.41}, {"ligand": "OiPr", "count": 1, "distances_Å": {"Sn–O": 1.978}, "bond_order": 0.78, "relaxed_force_constant_N_per_m": 266, "ligand's_intrinsic_charge_e": -0.41}], "angles_degrees": {"Cl–Sn–O": [106], "O–Sn–O": [103]}, "centre's_charge_e": {"intrinsic": 1.2, "Bader": 1.71}, "centre's_intrinsic_spin_population": 0.54, "dipole_moment_D": 2.75, "highest_filled_level_eV": -6.83, "orbital_gap_eV": 2.68, "zero_point_energy_kJ_per_mol": 515.1, "entropy_at_298_K_J_per_mol_K": 526, "strongest_harmonic_infrared_bands_[cm⁻¹,km/mol]": [[984, 162], [1137, 151], [1149, 78], [1375, 64], [3136, 93]], "atoms_Å": "Sn 0.000 0.000 0.000; Cl -1.475 1.818 0.279; C 1.230 -1.405 -3.737; C 0.317 -1.529 -2.536; C -1.068 -2.023 -2.905; O 0.219 -0.237 -1.937; H 2.215 -1.048 -3.437; H 1.345 -2.370 -4.235; H 0.810 -0.693 -4.451; H 0.763 -2.242 -1.829; H -1.010 -3.002 -3.388; H -1.691 -2.116 -2.015; H -1.541 -1.322 -3.596; C -2.662 -2.908 1.601; C -1.780 -1.682 1.725; C -0.899 -1.739 2.958; O -0.998 -1.619 0.542; H -2.048 -3.808 1.535; H -3.318 -2.995 2.469; H -3.279 -2.844 0.704; H -2.421 -0.792 1.787; H -0.230 -2.601 2.904; H -0.289 -0.835 3.046; H -1.502 -1.822 3.864"}}, {"species": "Cl", "name": "chlorine atom", "formula": "Cl", "smiles": "[Cl]", "spin": "doublet", "⟨S²⟩_in_ωB97M-V": 0.752}], "run_times": ["search over shapes, conformers and spins, with the learned potential OrbMol-v2, 2 runs (24 to 25 atoms): 191 to 200 s each on 4 vCPUs (AMD EPYC).", "PBE0-D3(BJ) relaxations and vibrations, in the DFT code, 2 runs (24 to 25 atoms): 394 to 643 s each on 16 vCPUs (AMD EPYC).", "single points in four functionals, with PBE0's charges and bond orders, in the DFT code, 2 runs (24 to 25 atoms): 84 to 185 s each on 16 vCPUs (AMD EPYC).", "PBE0-D3(BJ) relaxations and vibrations, in the DFT code (1 atoms): 5 s on 4 vCPUs (Intel Xeon).", "single points in four functionals, with PBE0's charges and bond orders, in the DFT code (1 atoms): 7 s on 4 vCPUs (Intel Xeon).", "PBE0 single points without and with spin–orbit coupling, in the DFT code, 2 runs (24 to 25 atoms): 34 to 197 s each on 8 vCPUs (AMD EPYC).", "CCSD(T) in a triple-zeta basis, and MP2 in a quadruple-zeta one, in the DFT code, 2 runs (24 to 25 atoms): 44 to 66 s each on one H200.", "PBE0 single points without and with spin–orbit coupling, in the DFT code (2 atoms): 3 s on 4 vCPUs (AMD EPYC).", "CCSD(T) in a triple-zeta basis, and MP2 in a quadruple-zeta one, in the DFT code (1 atoms): 4 s on 4 vCPUs (AMD EPYC).", "PBE0-D3(BJ) single points of the two unrelaxed fragments, in the DFT code (24 atoms): 17 s on 8 vCPUs (AMD EPYC)."]}